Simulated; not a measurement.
{"formula": "KPu3Cl8", "space_group": "Pm-3m", "property": "magnetic ground state among collinear orders", "method": {"name": "r²SCAN+rVV10", "program": "dft", "known_error": "On compounds of Ce, Yb and the actinides in our tests, it told rightly whether a magnet has a net moment or is an antiferromagnet in 29 of 41, and gave moments to 30 of 43 that have no magnetic order."}, "notes": ["The moments are spins alone, and a site's is that within a sphere whose radius is about 0.4 of its atom's shortest bond.", "The values with spin–orbit coupling rest on a further run, with no atom moved and the spins started along c. All the others leave it out. A small change in an actinide's spin doesn't show that the coupling matters little.", "The polarisation is averaged over about 0.1 eV.", "A partly filled 5f shell has several states in r²SCAN, and a calculation can end in one that is up to 0.1 eV per atom above the lowest, with another gap and another ranking of the magnetic orders. In our tests, r²SCAN's volumes for metals with moments on plutonium ran from 6% too small to 10% too large. In our tests, r²SCAN put plutonium's dihalides, Pu₂Cl₅ and Pu₂Br₅ 50 to 150 meV per atom below mixtures of the metal and the trihalide. That is doubtful, since a study of the phase diagram of Pu and PuCl₃ found no lower chloride (Los Alamos report LADC-5728).", "The moments on plutonium are the spins alone, without the orbital moment, which opposes the spin and is usually as large or larger. The real moments on plutonium, and their order, may be quite different, and in many such metals they vanish. With five 5f electrons plutonium's real moment is about 1 μB at most, and with six it is zero, so a larger spin here doesn't mean a larger real moment.", "Without a U, r²SCAN+rVV10 can turn an insulating oxide or halide with moments into a metal.", "r²SCAN+rVV10 can give a metal moments that are too large, or that the real one lacks, and can choose the wrong order."], "caution": "Some of these results are doubtful; see the notes after them.", "values": {"magnetic_order": "ferromagnetic", "kind_of_order_is_decided_in_this_method": true, "net_moment_μB_per_formula_unit": 17.0, "magnetisation_T": 0.61, "site_moments_μB": {"Pu": 5.32}, "spin_polarisation_at_fermi_level_percent": 100, "whole_band_gap_of_the_insulating_spin_eV": 5.57, "with_spin_orbit": {"sizes_of_spin_moments_μB": {"Pu": 5.16}, "net_spin_moment_μB_per_formula_unit": 16.6}, "without_it_on_the_same_k_points": {"sizes_of_spin_moments_μB": {"Pu": 5.32}, "net_spin_moment_μB_per_formula_unit": 17.0}, "list_of_orders": [{"order": "parallel spins", "energy_meV_per_magnetic_atom": 0}, {"order": "spins opposed in half of the Pu–Pu pairs at 4.86 Å and 2/3 at 6.87 Å", "energy_meV_per_magnetic_atom": 6.4}, {"order": "spins opposed in half of the Pu–Pu pairs at 4.86 Å and all at 6.87 Å", "energy_meV_per_magnetic_atom": 9.5}, {"order": "spins opposed in 2/3 of the Pu–Pu pairs at 4.86 Å and none at 6.87 Å", "energy_meV_per_magnetic_atom": 14.2}]}, "structure": {"cell": {"a": 6.867}, "sites": [["K", "1a", 0, 0, 0], ["Pu", "3c", 0, 0.5, 0.5], ["Cl", "8g", 0.2567, 0.2567, 0.2567]], "relaxed_in": "r²SCAN+rVV10", "starting_structure": "a calculated one from the Alexandria database"}, "ground_state": {"method": "r²SCAN+rVV10", "program": "dft", "energy_above_hull_meV_per_atom": 0}, "notes_on_the_results": {"notes": ["By their coarse meshes of k-points, the list's energies can be several meV off.", "The crystal's relaxation moved far from the starting structure.", "The crystal's relaxation began in space group R-3m with 12 atoms in the primitive cell, and ended within 0.03 Å of the higher symmetry of space group Pm-3m.", "The crystal's strongest bonds, judged by their lengths, formed layers before its relaxation, and now form a three-dimensional network.", "This is the lowest state found from nine collinear starts. The list's distances and energies, per Pu, are from rougher runs with fewer k-points, on the structure relaxed from parallel spins. With the two compared states relaxed and with the full k-points, the best other state lies 5.9 meV per Pu higher. The list leaves out further states, from +16.3 up.", "The ground state's Fermi level lies less than 0.1 eV below a gap of about 0.6 eV, with 1 hole between them for every 12 atoms. It is a half-metal, with its gap in the minority spin. DFT can miss strong correlation in the 5f bands of plutonium, so the real states at the Fermi level may be quite different."]}}